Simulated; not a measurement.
{"formula": "BiAuSeS", "space_group": "R3m", "property": "Seebeck coefficient against doping and temperature", "of": {"carriers": "holes"}, "method": {"name": "Boltzmann equation at a constant relaxation time, on r²SCAN's bands with spin–orbit coupling and without rVV10", "program": "The DFT code and BoltzTraP2 26.3.1", "known_error": "In our tests on 18 doped crystals with gaps under 1 eV in r²SCAN, it missed 76 measured coefficients by 24 μV/K in the median, and nine in ten by under 100."}, "notes": ["BoltzTraP2 interpolated the bands from 453 k-points that symmetry leaves distinct, and misses further points near the edges by about 1 meV.", "The undoped values hang on the gap, and the coefficient above all on the assumption that electrons and holes have the same relaxation time. At 300 K they hold only for a perfect crystal, since a real one's defects can outnumber so few carriers.", "Each mass is that of one parabolic band with as many holes and the same conductivity or Seebeck coefficient. Those are of the holes alone, and count the undoped crystal's own among them.", "The values without an axis are for grains of all orientations side by side.", "While one sign of carrier conducts, the coefficient depends on how the relaxation time changes with energy, and not on its length. The second set of values has scattering in proportion to the density of states, which in doped crystals missed measurements by more, nearly always falling short, and sometimes had the wrong sign.", "Doping only moves the Fermi level in the static crystal's bands, which is crude at 10²¹ per cm³. Phonon drag and polarons are left out, and whether the crystal can be so doped or so heated isn't calculated.", "The remaining notes are on the crystal's structure and ground state.", "Without spin–orbit coupling, the gap in r²SCAN+rVV10 of a compound of Pb, Bi or Po can be far wider than the real one, as it is in PbTe and Bi₂Te₃.", "With spin–orbit coupling a gap in r²SCAN+rVV10 is usually too narrow, so it needn't be nearer the real one than the gap without."], "caution": "Some of these results are doubtful; see the notes after them.", "values": {"net_doping_per_cm3": [1e+18, 1e+19, 1e+20, 1e+21], "seebeck_coefficient_microvolt_per_K": {"300 K": [658, 461, 270, 107], "600 K": [11, 454, 352, 163], "900 K": [-25, 79, 353, 193]}, "seebeck_coefficient_with_scattering_by_density_of_states_microvolt_per_K": {"300 K": [546, 379, 197, 77], "600 K": [-322, -236, 277, 147], "900 K": [-204, -219, -46, 180]}, "seebeck_coefficient_by_axis_microvolt_per_K": {"a": {"300 K": [651, 456, 263, 96], "600 K": [-188, 339, 338, 151], "900 K": [-168, -107, 295, 183]}, "c": {"300 K": [662, 465, 274, 114], "600 K": [496, 541, 360, 170], "900 K": [406, 445, 390, 198]}}, "conductivity_over_relaxation_time_1e18_per_ohm_m_s": {"300 K": [0.038, 0.38, 3.7, 34], "600 K": [0.22, 0.38, 3.4, 32], "900 K": [1.3, 1.3, 3.3, 30]}, "conductivity_over_relaxation_time_by_axis_1e18_per_ohm_m_s": {"a": {"300 K": [0.023, 0.23, 2.3, 20], "600 K": [0.23, 0.25, 1.9, 17], "900 K": [1.5, 1.3, 1.9, 16]}, "c": {"300 K": [0.067, 0.67, 6.6, 63], "600 K": [0.19, 0.66, 6.3, 61], "900 K": [1.0, 1.3, 6.1, 58]}}, "undoped_seebeck_coefficient_microvolt_per_K": {"300 K": -242, "600 K": -89, "900 K": -36}, "undoped_seebeck_coefficient_with_scattering_by_density_of_states_microvolt_per_K": {"300 K": -632, "600 K": -307, "900 K": -202}, "undoped_seebeck_coefficient_by_axis_microvolt_per_K": {"a": {"300 K": -462, "600 K": -243, "900 K": -174}, "c": {"300 K": 521, "600 K": 429, "900 K": 400}}, "undoped_conductivity_over_relaxation_time_1e18_per_ohm_m_s": {"300 K": 0.002, "600 K": 0.24, "900 K": 1.4}, "undoped_conductivity_over_relaxation_time_by_axis_1e18_per_ohm_m_s": {"a": {"300 K": 0.0023, "600 K": 0.27, "900 K": 1.6}, "c": {"300 K": 0.0013, "600 K": 0.16, "900 K": 0.98}}, "undoped_carriers_of_each_sign_per_cm3": {"300 K": 1.4e+16, "600 K": 1.9e+18, "900 K": 1.3e+19}, "fermi_level_below_the_valence_band_top_eV": {"300 K": [-0.13, -0.07, 0.0, 0.09], "600 K": [-0.27, -0.2, -0.08, 0.07], "900 K": [-0.33, -0.3, -0.17, 0.03]}, "conductivity_mass_in_electron_masses": {"300 K": [0.74, 0.74, 0.75, 0.83], "600 K": [0.83, 0.83, 0.84, 0.88], "900 K": [0.9, 0.9, 0.9, 0.94]}, "seebeck_mass_in_electron_masses": {"300 K": [3.6, 3.6, 3.7, 3.9], "600 K": [3.6, 3.6, 3.6, 3.5], "900 K": [3.2, 3.2, 3.2, 3.0]}, "highest_power_factor_over_relaxation_time_1e10_W_per_m_K2_s": {"300 K": 41, "600 K": 85, "900 K": 110}, "doping_at_that_power_factor_per_cm3": {"300 K": 6e+20, "600 K": 1e+21, "900 K": 1e+21}, "seebeck_coefficient_at_that_power_factor_microvolt_per_K": {"300 K": 138, "600 K": 166, "900 K": 193}, "gap_of_these_bands_eV": 0.39}, "structure": {"cell": {"a": 4.242, "c": 22.924}, "sites": [["Bi", "3a", 0, 0, 0], ["Au", "3a", 0, 0, 0.4933], ["Se", "3a", 0, 0, 0.5974], ["S", "3a", 0, 0, 0.3946]], "relaxed_in": "r²SCAN+rVV10", "starting_structure": "a calculated one from the Alexandria database"}, "ground_state": {"method": "r²SCAN+rVV10", "program": "dft", "energy_above_hull_meV_per_atom": 126, "magnetic_order": "none"}, "notes_on_the_results": {"notes": ["The undoped crystal's own electrons and holes change the coefficient by 10 μV/K or more up to 10¹⁹ per cm³ at 600 K and up to 10²⁰ at 900 K, and the second set's often at heavier doping and lower temperature too. Those values, of which some even have their sign reversed, hang on the gap, and on giving electrons and holes the same relaxation time. r²SCAN usually makes a gap too narrow. HSE06 gives these bands a gap of 0.71 eV.", "The bands have a gap of 0.39 eV, against a gap of 0.98 eV without spin–orbit coupling.", "Within 0.3 eV of their top, the valence bands have maxima at a point near k = (0.27, 0.27, 1.5) (6 valleys, in one spin–orbit branch) and at a point near k = (0.26, 0.26, 1.5) (6 valleys, in one spin–orbit branch, 0.04 eV lower). Here k is in the reciprocal axes of the conventional cell. Valleys with a barrier of under 15 meV between them count as one. Where the coupling parts the spins, a valley that is named for a point may lie beside it.", "The highest power factor is sought among the dopings of 10¹⁷ to 10²¹ per cm³ that give the coefficient the carriers' own sign, and leave the Fermi level within 0.5 eV of the gap. At 900 K it is still rising at one of those limits."]}, "run_times": {"this_property": ["r²SCAN single point, 2 runs (4 atoms): 6 s (81 k-points) and 12 s (392 k-points) on 4 vCPUs (AMD EPYC).", "r²SCAN single point with band energies, 3 runs (4 atoms, 242 k-points): from 9 s (bands at 19 k-points) to 18 s (bands at 151 k-points) on 4 vCPUs (AMD EPYC), summing to 41 s.", "r²SCAN+SOC single point with band energies, 2 runs (4 atoms, 196 k-points): 26 s (bands at 3 k-points) and 51 s (bands at 48 k-points) on 4 vCPUs (Intel Xeon).", "r²SCAN+SOC single point with band energies, 2 runs (4 atoms, 196 k-points): 14 s (bands at 182 k-points) and 18 s (bands at 260 k-points) on 16 vCPUs (AMD EPYC).", "BoltzTraP2, band interpolation and Boltzmann transport (4 atoms, 6 bands, 453 irreducible k-points): 32 s on 4 vCPUs (AMD EPYC).", "BoltzTraP2, band interpolation and search for valleys (4 atoms, 6 bands, 453 irreducible k-points): 27 s on 4 vCPUs (AMD EPYC).", "Together these used 22 vCPU-minutes."]}}